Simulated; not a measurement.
{"formula": "CaHf(SO4)3", "space_group": "R3c", "property": "surface energy and band edges", "of": {"face": "(1 1 -2 3)", "terminations": ["O, with HfO (out of HfO2) at 0.23 Å and 4 O at 1.05 Å beneath it as cut", "O (out of HfO2), with Ca at 0.49 Å beneath it as cut"]}, "method": {"name": "r²SCAN on a slab", "program": "dft"}, "notes": ["The cut isn't flat, but goes round some atoms.", "The slab's two sides differ, so its energy and stress are their means, and any pair of numbers is in the order of the terminations.", "The slab is bare and stoichiometric. A learned potential (PET-OMat) chose its cut.", "The values leave out spin–orbit coupling.", "The remaining notes are on the crystal's structure and ground state.", "The gap in r²SCAN is typically 20 to 30% too narrow, by our tests."], "caution": "Some of these results are doubtful; see the notes after them.", "structure": {"cell": {"a": 8.948, "c": 23.542}, "sites": [["Ca", "6a", 0, 0, -0.0015], ["Hf", "6a", 0, 0, 0.2103], ["S", "18b", 0.0702, 0.3718, 0.2763], ["O", "18b", 0.0279, 0.207, 0.5617], ["O", "18b", 0.0786, 0.2126, 0.2616], ["O", "18b", 0.0914, 0.4363, 0.6277], ["O", "18b", 0.194, 0.452, 0.3253]], "relaxed_in": "r²SCAN", "starting_structure": "a calculated one from the Materials Project", "slab": {"atoms": 170, "thickness_A": 19.4, "surface_cell": {"a": 9.4, "b": 15.5, "gamma": 74.0}}}, "values": {"mean_surface_energy_J_per_m2": null, "ionisation_energy_eV": null, "electron_affinity_eV": null}, "ground_state": {"method": "r²SCAN", "program": "dft", "energy_above_hull_meV_per_atom": 0, "magnetic_order": "none"}, "notes_on_the_results": {"notes": ["As cut, the slab has an electric field inside, from a polar cut or from charge that passes between its sides, and it wasn't relaxed. Another termination of this face needn't have one. Such a field tilts a slab's levels, and makes its energy depend on its thickness. So its figures are unreliable, and none is given as a value.", "The cut breaks 3.6 Ca–O (2.29 Å) and 3.6 Hf–O (2.06 to 2.08 Å) bonds per nm², for the two new faces together."], "on_the_method": {"known_error": "None applies, since it gives no value."}}, "run_times": {"this_property": ["The learned potential PET-OMat, first guess at the structure, which DFT may not use (34 atoms): 10 s on 4 vCPUs (Intel Xeon).", "The learned potential PET-OMat, screening and relaxations of candidate slabs, 6 runs: from 4.5 min (at most 128 atoms, 1 face) to 17 min (at most 200 atoms, 5 faces) on 16 vCPUs, summing to 64 min.", "r²SCAN single point, 17 runs: from 33 s (34 atoms, 42 k-points) to 11 min (170 atoms, 28 k-points, cell with vacuum) on 16 vCPUs, summing to 76 min.", "r²SCAN single point, 4 runs (34 atoms): from 27 s to 69 s (both of those: 36 k-points) on 4 vCPUs, summing to 3.3 min.", "r²SCAN relaxation in a fixed cell, 2 runs (4 k-points, cell with vacuum): 70 s (102 atoms, 6 steps) and 3.6 min (170 atoms, 8 steps) on 16 vCPUs (AMD EPYC).", "r²SCAN single point with band energies (170 atoms, 6 k-points, bands at 14 k-points, cell with vacuum): 8.4 min on 16 vCPUs (AMD EPYC).", "r²SCAN single point with band energies (34 atoms, 16 k-points, bands at 1 k-point): 16 s on 4 vCPUs (AMD EPYC).", "HSE06 single point (34 atoms, 16 k-points): 33 s on 16 vCPUs (AMD EPYC).", "Together these used 41 vCPU-hours.", "These runs were for 6 cuts of its faces together."]}}